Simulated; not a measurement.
{"material": "amorphous SiO₂/largely crystalline HfO₂ with an oxide layer of 50% Sc and 50% Te", "family": "dipole layers between amorphous silica and largely crystalline hafnia", "design": {"dopant": "Sc", "codopant": "Te", "share": 50}, "added_cations_1e14_per_cm2": {"Sc": 3.63, "Te": 3.63}, "method": "Learned potentials made this structure. NEP89 quenched the two films, and PET-MAD relaxed them, and then, with every mass set to 25 u, melted the middle of the stack at 5000 K, held it at 3200 K for 4.5 ps, cooled it to 1400 K in 9 ps and then to 100 K, and relaxed it. r²SCAN at 500 eV (PAW, Γ point, dipole correction) then relaxed it for up to 12 steps, towards 0.12 eV/Å. Atoms tagged 0 stayed where the potentials put them, and those tagged 2 moved as one body. The undoped stacks' and crystalline oxides' values were calculated beforehand in the DFT code, with the same PAW files. A threshold shift is the vacuum step of a blank, which is the same stack with a layer of HfO₂, less this stack's.", "check_against_measurements": "This method missed its check: for six elements, differences between mean shifts were 0.32 V off, where 0.25 was allowed and predicting no change gives 0.44. That supports a large change's direction, and not its size. The other quantities are unchecked. Measured with Sc alone, in other stacks: −0.05 V for a whole film of its oxide, with fixed charge taken out (Adachi et al., ECS Transactions 11(4), 157, 2007). No measured shift was compared for Te.", "limits": "There is no silicon channel, gate metal or fixed charge, and the layer was put at the interface by hand. The potentials have no explicit long-range electrostatics. PET-MAD's energies favour large dipoles more than r²SCAN's do, so it probably exaggerates differences between layers. The slab's free faces can set its gap. The melt's height is fixed by an assumed volume for each oxide, which the added thickness mostly repeats.", "note": "This is one small glass. Its step scatters from glass to glass by 0.6 to 1.2 V, depending on the layer, so only the mean of many is a prediction. A state's shares are as the DFT code divides it among the atoms, and another division would give other shares.", "zero_of_the_shifts": "The blank only adds HfO₂ to HfO₂, which should shift nothing, yet its vacuum step lies 0.26 ± 0.05 V from that of the stack with no layer, for an unknown cause. So the zero of these shifts is unsure by about that much, and those from the blank were mostly more negative than the measured ones.", "threshold_shift_of_all_cells_V": {"mean": -0.511, "standard_error": 0.065, "cells": 126, "mean_from_the_stack_with_no_layer": -0.248}, "r2SCAN": {"vacuum_step_hafnia_less_silica_eV": -0.06, "slab_gap_eV": 3.841, "highest_filled_state_shares": {"O": 0.95, "Si": 0.0, "Hf": 0.04, "Te": 0.0, "Sc": 0.0}, "lowest_empty_state_shares": {"O": 0.49, "Si": 0.05, "Hf": 0.01, "Te": 0.38, "Sc": 0.07}, "threshold_shift_V": -0.916, "largest_force_left_eV_per_angstrom": 0.054, "dopants": {"Sc": {"effective_coordination_number": 5.1, "oxygen_bond_angstrom": 2.084, "share_of_its_oxygens_on_Si": 0.06, "share_of_its_oxygens_on_Hf": 0.53}, "Te": {"effective_coordination_number": 2.97, "oxygen_bond_angstrom": 1.871, "share_of_its_oxygens_on_Si": 0.08, "share_of_its_oxygens_on_Hf": 0.33}}, "Si_O_Si_bridges": 47, "oxygens_on_one_Si": 2, "O_O_bonds": 0}, "structure_from_the_learned_potentials": {"cell_angstrom": [10.5, 10.5, 30.0], "elements": "O O O O O O Si O Si Si Si O O O O O Si Si Si O O O O O O Si Si Si O O O Si O O O O Si O O O O Si O O O O Si Si O O Si Si O O Si O O O O O Si Si Si Si O O O Si O O O Si O O Hf O O Hf O Hf O O O Hf O Hf O O O O Hf O Hf Hf Hf Hf O O O O O O Hf O O O Hf O Hf O O O O Hf O O Hf Hf O O O Hf O O Hf O Hf O O O Hf Hf O O O Hf Hf O O O O Hf O O O O O Te O Sc O O O Te O O O Sc O Te Te Sc Sc O O O", "tags": "1011100110110100010100100110001000010111100100001000111100111110010101012111221222212211122121112112112221111211222212122112211221112212211122211111111111111111111111", "positions_angstrom": [[7.885, 2.64, 10.035], [5.072, 6.774, 6.719], [5.889, 5.622, 9.869], [7.967, 4.317, 11.986], [0.837, 8.277, 12.182], [7.881, 7.636, 6.382], [1.552, 8.604, 6.725], [5.654, 8.244, 10.786], [4.302, 5.229, 9.96], [4.148, 9.952, 6.557], [7.992, 0.044, 11.898], [3.802, 6.258, 11.085], [2.979, 3.093, 6.626], [3.318, 0.586, 14.724], [3.766, 5.393, 8.449], [9.77, 1.144, 8.814], [4.413, 2.364, 6.858], [5.365, 8.91, 12.224], [8.202, 1.289, 9.218], [3.825, 3.767, 10.481], [1.189, 4.68, 8.208], [5.832, 3.13, 6.55], [8.431, 0.972, 16.905], [2.469, 7.542, 7.589], [9.342, 5.638, 5.661], [0.916, 6.714, 11.848], [3.141, 0.595, 13.093], [9.357, 4.074, 6.108], [6.7, 7.83, 8.574], [0.802, 9.751, 7.588], [1.103, 6.481, 10.231], [0.252, 5.694, 9.069], [4.373, 0.968, 6.01], [9.897, 6.681, 8.069], [2.63, 5.498, 6.126], [7.924, 6.79, 10.819], [3.447, 0.871, 9.011], [7.94, 1.588, 12.435], [0.68, 9.965, 10.236], [5.804, 2.711, 11.663], [9.993, 6.009, 12.261], [7.42, 2.819, 6.83], [1.883, 1.278, 8.828], [4.407, 5.126, 13.564], [0.444, 3.66, 6.02], [4.423, 2.023, 8.446], [1.805, 4.212, 6.752], [0.62, 0.262, 8.827], [6.832, 9.601, 12.593], [3.784, 10.035, 8.15], [9.432, 7.019, 6.529], [6.34, 7.835, 6.996], [1.633, 0.195, 12.637], [9.617, 4.903, 9.945], [6.544, 7.115, 10.011], [2.094, 6.223, 12.844], [8.34, 2.939, 5.422], [7.462, 1.465, 7.763], [4.669, 7.67, 13.072], [3.885, 1.042, 10.553], [4.261, 2.46, 11.315], [8.832, 5.488, 11.234], [3.734, 6.284, 12.718], [3.541, 6.37, 7.174], [8.438, 3.956, 7.506], [7.792, 0.075, 10.252], [2.795, 9.296, 5.852], [7.398, 2.853, 11.56], [5.598, 9.187, 6.432], [9.494, 10.071, 12.28], [0.24, 7.899, 5.985], [0.533, 9.795, 11.832], [7.769, 3.094, 22.56], [3.746, 3.107, 18.935], [2.311, 6.554, 20.488], [7.219, 8.802, 16.631], [7.768, 10.095, 22.561], [3.93, 1.34, 23.057], [9.949, 8.773, 17.033], [1.265, 6.589, 24.152], [7.812, 1.342, 24.517], [10.297, 6.591, 22.758], [10.296, 3.091, 22.76], [7.517, 3.101, 20.406], [2.56, 4.84, 24.528], [1.265, 3.089, 24.153], [1.14, 8.319, 20.604], [3.62, 10.083, 19.161], [8.938, 1.486, 20.888], [7.812, 4.842, 24.516], [6.519, 3.089, 24.147], [3.664, 8.271, 20.942], [9.182, 4.84, 23.045], [2.339, 3.151, 20.432], [5.076, 4.759, 18.696], [7.472, 10.071, 20.48], [0.119, 1.34, 24.573], [1.098, 4.902, 20.527], [6.093, 10.061, 18.983], [5.373, 1.339, 24.578], [5.8, 6.878, 15.577], [8.57, 3.515, 15.505], [1.265, 10.089, 24.153], [0.118, 4.841, 24.574], [2.519, 6.593, 22.571], [6.222, 2.814, 18.683], [10.255, 4.831, 19.01], [8.802, 3.157, 18.72], [4.886, 1.255, 19.279], [10.295, 10.089, 22.762], [1.126, 1.372, 20.767], [3.645, 1.412, 20.927], [5.043, 10.09, 22.765], [6.519, 6.589, 24.146], [2.56, 1.343, 24.53], [5.372, 8.339, 24.578], [4.913, 8.407, 19.318], [9.182, 1.34, 23.045], [3.596, 4.816, 20.955], [2.517, 3.094, 22.57], [7.77, 6.594, 22.56], [7.561, 6.586, 20.39], [0.849, 3.033, 18.895], [2.56, 8.342, 24.527], [3.932, 8.339, 23.056], [8.953, 8.216, 20.836], [10.192, 8.438, 19.12], [5.372, 4.84, 24.578], [7.811, 8.341, 24.515], [4.61, 0.926, 17.148], [2.197, 10.101, 20.496], [10.223, 1.339, 19.317], [0.118, 8.338, 24.575], [5.043, 3.09, 22.765], [3.702, 6.464, 19.016], [6.519, 10.088, 24.147], [9.183, 8.34, 23.045], [8.683, 6.326, 15.5], [6.4, 1.366, 20.726], [6.415, 8.292, 20.76], [5.044, 6.589, 22.764], [3.93, 4.839, 23.057], [2.517, 10.096, 22.571], [6.375, 4.82, 20.341], [4.136, 8.244, 17.349], [0.872, 10.193, 18.888], [3.849, 5.015, 16.871], [8.704, 9.793, 16.061], [3.032, 7.354, 15.291], [2.68, 6.607, 17.225], [5.308, 2.83, 15.401], [6.212, 6.807, 18.727], [4.267, 10.059, 12.534], [3.71, 2.039, 16.011], [6.525, 4.78, 17.087], [3.445, 2.151, 12.69], [0.166, 4.872, 16.928], [7.406, 6.758, 17.022], [8.92, 4.836, 20.785], [4.611, 8.365, 15.522], [9.822, 4.877, 15.242], [5.174, 4.926, 15.396], [7.515, 2.828, 17.068], [8.869, 6.577, 18.727], [8.924, 10.111, 19.146], [1.087, 6.693, 18.63]]}, "structure_after_r2SCAN": {"cell_angstrom": [10.5, 10.5, 30.0], "elements": "O O O O O O Si O Si Si Si O O O O O Si Si Si O O O O O O Si Si Si O O O Si O O O O Si O O O O Si O O O O Si Si O O Si Si O O Si O O O O O Si Si Si Si O O O Si O O O Si O O Hf O O Hf O Hf O O O Hf O Hf O O O O Hf O Hf Hf Hf Hf O O O O O O Hf O O O Hf O Hf O O O O Hf O O Hf Hf O O O Hf O O Hf O Hf O O O Hf Hf O O O Hf Hf O O O O Hf O O O O O Te O Sc O O O Te O O O Sc O Te Te Sc Sc O O O", "tags": "1011100110110100010100100110001000010111100100001000111100111110010101012111221222212211122121112112112221111211222212122112211221112212211122211111111111111111111111", "positions_angstrom": [[7.869, 2.634, 10.031], [5.072, 6.774, 6.719], [5.885, 5.593, 9.845], [7.967, 4.288, 11.977], [0.845, 8.252, 12.175], [7.881, 7.636, 6.382], [1.552, 8.604, 6.725], [5.611, 8.194, 10.786], [4.302, 5.189, 9.961], [4.148, 9.952, 6.557], [7.937, 0.002, 11.873], [3.792, 6.207, 11.081], [2.979, 3.093, 6.626], [3.15, 0.473, 14.719], [3.766, 5.393, 8.449], [9.77, 1.144, 8.814], [4.413, 2.364, 6.858], [5.292, 8.849, 12.231], [8.202, 1.289, 9.218], [3.829, 3.719, 10.471], [1.189, 4.68, 8.208], [5.832, 3.13, 6.55], [8.285, 0.715, 16.962], [2.469, 7.542, 7.589], [9.342, 5.638, 5.661], [0.903, 6.687, 11.848], [3.056, 0.529, 13.095], [9.357, 4.074, 6.108], [6.7, 7.83, 8.574], [0.802, 9.751, 7.588], [1.094, 6.48, 10.223], [0.252, 5.694, 9.069], [4.373, 0.968, 6.01], [9.897, 6.681, 8.069], [2.63, 5.498, 6.126], [7.91, 6.764, 10.807], [3.447, 0.871, 9.011], [7.935, 1.548, 12.412], [0.648, 9.928, 10.209], [5.794, 2.683, 11.682], [9.979, 5.989, 12.252], [7.42, 2.819, 6.83], [1.883, 1.278, 8.828], [4.373, 5.014, 13.533], [0.444, 3.66, 6.02], [4.423, 2.023, 8.446], [1.805, 4.212, 6.752], [0.62, 0.262, 8.827], [6.747, 9.595, 12.56], [3.784, 10.035, 8.15], [9.432, 7.019, 6.529], [6.34, 7.835, 6.996], [1.54, 0.204, 12.592], [9.615, 4.893, 9.931], [6.526, 7.092, 10.01], [2.075, 6.152, 12.815], [8.34, 2.939, 5.422], [7.462, 1.465, 7.763], [4.642, 7.584, 13.08], [3.918, 1.007, 10.54], [4.25, 2.42, 11.337], [8.824, 5.466, 11.226], [3.718, 6.198, 12.72], [3.541, 6.37, 7.174], [8.438, 3.956, 7.506], [7.76, 0.066, 10.223], [2.795, 9.296, 5.852], [7.386, 2.827, 11.564], [5.598, 9.187, 6.432], [9.427, 9.977, 12.23], [0.24, 7.899, 5.985], [0.48, 9.753, 11.806], [7.569, 2.836, 22.612], [3.566, 2.855, 18.969], [2.124, 6.303, 20.545], [7.072, 8.562, 16.718], [7.569, 9.837, 22.613], [3.731, 1.082, 23.109], [9.79, 8.526, 17.09], [1.065, 6.331, 24.204], [7.613, 1.084, 24.57], [10.097, 6.333, 22.811], [10.096, 2.833, 22.813], [7.333, 2.84, 20.462], [2.36, 4.582, 24.581], [1.066, 2.831, 24.205], [0.948, 8.078, 20.668], [3.44, 9.83, 19.202], [8.743, 1.238, 20.929], [7.612, 4.583, 24.568], [6.32, 2.83, 24.199], [3.473, 8.003, 20.979], [8.983, 4.582, 23.097], [2.158, 2.898, 20.486], [4.895, 4.497, 18.748], [7.286, 9.815, 20.533], [-0.081, 1.081, 24.625], [0.906, 4.651, 20.592], [5.913, 9.799, 19.033], [5.173, 1.08, 24.63], [5.623, 6.664, 15.654], [8.507, 3.287, 15.612], [1.066, 9.83, 24.205], [-0.081, 4.582, 24.627], [2.319, 6.335, 22.623], [6.057, 2.558, 18.716], [10.082, 4.588, 19.084], [8.63, 2.929, 18.764], [4.709, 0.997, 19.322], [10.095, 9.831, 22.814], [0.934, 1.12, 20.824], [3.455, 1.159, 20.964], [4.844, 9.831, 22.818], [6.32, 6.33, 24.198], [2.36, 1.085, 24.582], [5.172, 8.08, 24.63], [4.733, 8.152, 19.374], [8.983, 1.082, 23.097], [3.408, 4.557, 20.998], [2.318, 2.836, 22.622], [7.57, 6.335, 22.612], [7.371, 6.328, 20.445], [0.675, 2.786, 18.948], [2.36, 8.084, 24.579], [3.732, 8.081, 23.108], [8.758, 7.953, 20.878], [10.019, 8.189, 19.188], [5.173, 4.581, 24.63], [7.612, 8.083, 24.567], [4.442, 0.713, 17.169], [2.017, 9.855, 20.547], [10.05, 1.086, 19.377], [-0.082, 8.08, 24.627], [4.844, 2.831, 22.818], [3.5, 6.164, 19.047], [6.32, 9.83, 24.199], [8.983, 8.081, 23.097], [8.535, 6.068, 15.587], [6.203, 1.113, 20.771], [6.221, 8.031, 20.813], [4.844, 6.33, 22.816], [3.731, 4.581, 23.109], [2.318, 9.837, 22.623], [6.191, 4.56, 20.375], [3.932, 7.964, 17.416], [0.695, 9.946, 18.94], [3.668, 4.753, 16.889], [8.547, 9.536, 16.129], [2.896, 7.096, 15.321], [2.478, 6.319, 17.271], [5.047, 2.627, 15.386], [6.02, 6.545, 18.772], [4.149, 9.96, 12.518], [3.509, 1.843, 16.09], [6.348, 4.524, 17.105], [3.413, 2.076, 12.684], [0.083, 4.69, 16.974], [7.234, 6.502, 17.095], [8.734, 4.582, 20.836], [4.433, 8.133, 15.618], [9.71, 4.666, 15.316], [5.007, 4.71, 15.438], [7.384, 2.59, 17.141], [8.674, 6.308, 18.769], [8.743, 9.857, 19.204], [0.895, 6.452, 18.709]]}, "run_times": ["melt and quench of 2 cells with the learned potential PET-MAD, 64 runs (166 atoms): 2,055 to 4,814 s each on 4 vCPUs (AMD EPYC, Intel Xeon).", "r²SCAN relaxation, 128 runs (166 atoms): 116 to 928 s each on 16 vCPUs (AMD EPYC, Intel Xeon).", "HSE06 single point, 4 runs (166 atoms): 445 to 542 s each on 16 vCPUs (AMD EPYC)."]}